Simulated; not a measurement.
{"formula": "NaBaUCl6", "space_group": "P-31c", "property": "magnetic ground state among collinear orders", "method": {"name": "r²SCAN+U (U = 1 eV on uranium)", "program": "dft", "known_error": "On oxides and halides of Ce and uranium we have tested it on only two measured magnets, which are too few to give its error."}, "notes": ["The moments are spins alone, and a site's is that within a sphere whose radius is about 0.4 of its atom's shortest bond.", "The values with spin–orbit coupling rest on a further run, with no atom moved and the spins started along c. All the others leave it out. A small change in an actinide's spin doesn't show that the coupling matters little.", "The moments on uranium are the spins alone, without the orbital moment, which opposes the spin and is usually as large or larger. The real moments on uranium, and their order, may be quite different, or they may vanish.", "In our tests on UO₂, CeO₂ and CeF₃, the gap in r²SCAN+U was about 1 to 3 eV too narrow (against the measured gaps in Chen and Kaltsoyannis, J. Phys. Chem. C 126, 11426, 2022; Lukens et al., Chemical Science, 2023; and Itoh et al., Journal of Luminescence, 2009).", "With spin–orbit coupling a gap in r²SCAN+U is usually too narrow, so it needn't be nearer the real one than the gap without."], "caution": "Some of these results are doubtful; see the notes after them.", "structure": {"cell": {"a": 7.163, "c": 13.262}, "sites": [["Na", "2c", "1/3", "2/3", 0.25], ["Ba", "2b", 0, 0, 0], ["U", "2d", "2/3", "1/3", 0.25], ["Cl", "12i", 0.0025, 0.3558, 0.633]], "relaxed_in": "r²SCAN+U (U = 1 eV on uranium)", "starting_structure": "a calculated one from the Alexandria database"}, "values": {"magnetic_order": "ferromagnetic", "kind_of_order_is_decided_in_this_method": false, "net_moment_μB_per_formula_unit": 3.0, "magnetisation_T": 0.12, "site_moments_μB": {"U": 2.72}, "with_spin_orbit": {"sizes_of_spin_moments_μB": {"U": 2.62}, "net_spin_moment_μB_per_formula_unit": 2.9}, "without_it_on_the_same_k_points": {"sizes_of_spin_moments_μB": {"U": 2.72}, "net_spin_moment_μB_per_formula_unit": 3.0}}, "ground_state": {"method": "r²SCAN+U", "program": "dft", "energy_above_hull_meV_per_atom": 60}, "notes_on_the_results": {"notes": ["The magnetic order is undecided, since the lowest states are too close to rank with confidence. One of them has opposed spins and no net moment, and the values are for another. The spins lie 7.2 Å or more apart and hardly couple, so they would be paramagnetic at all but the lowest temperatures.", "This is the lowest state found from seven collinear starts. With the full k-points, and relaxed only where that promised a gain, the best other state, in which the share of U–U pairs that are opposed is none at 7.16 Å and all at 7.82 Å, lies within 0.1 meV per U of it. The gap depends on the order: in r²SCAN+U and on the same k-points, another state, with opposed spins and no net moment, has a gap that is 0.08 eV wider.", "The electrons with a U may settle in several states, and this is the lowest that a search found in this cell. A run that starts from free atoms' orbitals, with high parallel spins, ends instead in a metal. That lies 85 meV per atom above the lowest state that a search of the orbitals finds, with both on a starting guess that a learned potential had relaxed and DFT hadn't."]}}